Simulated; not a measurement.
{"material": "amorphous SiO₂/largely crystalline HfO₂ with an oxide layer of 75% Ge and 25% Zr", "family": "dipole layers between amorphous silica and largely crystalline hafnia", "design": {"dopant": "Zr", "codopant": "Ge", "share": 75}, "added_cations_1e14_per_cm2": {"Ge": 5.44, "Zr": 1.81}, "method": "Learned potentials made this structure. NEP89 quenched the two films, and PET-MAD relaxed them, and then, with every mass set to 25 u, melted the middle of the stack at 5000 K, held it at 3200 K for 4.5 ps, cooled it to 1400 K in 9 ps and then to 100 K, and relaxed it. r²SCAN at 500 eV (PAW, Γ point, dipole correction) then relaxed it for up to 12 steps, towards 0.12 eV/Å. Atoms tagged 0 stayed where the potentials put them, and those tagged 2 moved as one body. The undoped stacks' and crystalline oxides' values were calculated beforehand in the DFT code, with the same PAW files. A threshold shift is the vacuum step of a blank, which is the same stack with a layer of HfO₂, less this stack's.", "check_against_measurements": "This method missed its check: for six elements, differences between mean shifts were 0.32 V off, where 0.25 was allowed and predicting no change gives 0.44. That supports a large change's direction, and not its size. The other quantities are unchecked. No measured shift was compared for Ge. No measured shift was compared for Zr.", "limits": "There is no silicon channel, gate metal or fixed charge, and the layer was put at the interface by hand. The potentials have no explicit long-range electrostatics. PET-MAD's energies favour large dipoles more than r²SCAN's do, so it probably exaggerates differences between layers. The slab's free faces can set its gap. The melt's height is fixed by an assumed volume for each oxide, which the added thickness mostly repeats.", "note": "This is one small glass. Its step scatters from glass to glass by 0.6 to 1.2 V, depending on the layer, so only the mean of many is a prediction. A state's shares are as the DFT code divides it among the atoms, and another division would give other shares.", "zero_of_the_shifts": "The blank only adds HfO₂ to HfO₂, which should shift nothing, yet its vacuum step lies 0.26 ± 0.05 V from that of the stack with no layer, for an unknown cause. So the zero of these shifts is unsure by about that much, and those from the blank were mostly more negative than the measured ones. This layer's mean shift is negative from the blank and positive from the stack with no layer, so the calculation doesn't show which way it moves a threshold.", "threshold_shift_of_all_cells_V": {"mean": -0.076, "standard_error": 0.07, "cells": 124, "mean_from_the_stack_with_no_layer": 0.179}, "r2SCAN": {"vacuum_step_hafnia_less_silica_eV": -1.359, "slab_gap_eV": 4.444, "highest_filled_state_shares": {"Si": 0.0, "O": 0.95, "Hf": 0.05, "Ge": 0.0, "Zr": 0.0}, "lowest_empty_state_shares": {"Si": 0.01, "O": 0.47, "Hf": 0.32, "Ge": 0.1, "Zr": 0.09}, "threshold_shift_V": -0.169, "largest_force_left_eV_per_angstrom": 0.065, "dopants": {"Ge": {"effective_coordination_number": 3.98, "oxygen_bond_angstrom": 1.753, "share_of_its_oxygens_on_Si": 0.45, "share_of_its_oxygens_on_Hf": 0.23}, "Zr": {"effective_coordination_number": 5.18, "oxygen_bond_angstrom": 2.071, "share_of_its_oxygens_on_Si": 0.2, "share_of_its_oxygens_on_Hf": 0.4}}, "Si_O_Si_bridges": 41, "oxygens_on_one_Si": 14, "O_O_bonds": 0}, "structure_from_the_learned_potentials": {"cell_angstrom": [10.5, 10.5, 29.0], "elements": "Si O O O O O O O O O Si O Si O O Si Si Si O O O O Si O O O O O Si O O Si O O O Si Si O O O O O O O O Si O Si O O Si Si Si O Si Si Si Si O O Si O O Si O O O Si O O Si O O O Hf Hf Hf O O Hf Hf O O O O Hf O O O Hf O O Hf O O O Hf O O Hf Hf Hf O Hf O O O O Hf O Hf O O O Hf Hf O O O O Hf O Hf O Hf O O O O Hf O O O O O O O Hf O O O O Hf Hf Ge O O O Ge O Ge O Ge O Zr O O O O O O O Zr O Ge O Ge O", "tags": "101111111000101100001001001001001111110001001000101111111000110011000111211211111111222211121212121221211221222221112122212122121222112111211222111111111111111111111111", "positions_angstrom": [[6.425, 3.683, 11.312], [1.604, 3.578, 8.534], [9.614, 1.037, 12.05], [9.089, 1.551, 9.507], [6.354, 4.616, 12.663], [8.051, 9.599, 9.547], [6.265, 9.785, 13.166], [6.115, 4.609, 10.005], [5.257, 9.902, 10.691], [5.848, 6.997, 8.897], [1.526, 3.075, 7.001], [8.261, 9.441, 5.27], [9.27, 2.21, 10.955], [1.726, 1.472, 6.936], [1.015, 5.395, 10.268], [0.754, 6.791, 10.971], [8.939, 3.014, 5.916], [4.393, 4.19, 6.943], [9.164, 0.213, 7.393], [5.529, 4.785, 5.884], [3.38, 1.06, 9.995], [5.599, 0.946, 6.098], [9.341, 0.075, 5.775], [10.158, 6.724, 12.177], [7.541, 5.536, 7.454], [2.897, 3.779, 6.337], [1.016, 6.908, 14.584], [0.413, 10.182, 5.513], [8.28, 0.438, 8.713], [2.064, 7.367, 11.708], [4.138, 5.215, 8.176], [7.196, 8.347, 5.902], [2.661, 3.516, 10.98], [6.818, 7.955, 11.364], [0.7, 10.204, 10.448], [10.298, 10.072, 11.822], [1.38, 9.137, 9.38], [6.722, 2.118, 13.697], [1.435, 9.415, 7.753], [3.192, 10.084, 5.865], [8.231, 4.339, 5.213], [0.081, 3.113, 10.808], [5.116, 2.912, 7.639], [6.744, 0.899, 8.428], [8.401, 7.004, 9.654], [7.1, 5.345, 5.894], [7.702, 2.66, 6.94], [7.386, 6.855, 8.398], [2.938, 8.987, 9.799], [7.171, 6.848, 5.214], [1.332, 3.842, 10.11], [5.022, 5.703, 9.467], [2.987, 1.382, 14.483], [7.923, 3.053, 11.25], [4.069, 10.134, 9.64], [8.142, 8.351, 10.549], [5.695, 8.953, 11.932], [1.708, 10.411, 6.497], [7.702, 8.119, 7.431], [9.097, 1.572, 5.124], [2.605, 6.64, 14.705], [3.32, 5.95, 13.393], [4.488, 10.1, 8.094], [6.295, 1.896, 7.237], [0.531, 7.794, 9.693], [2.723, 2.902, 14.997], [5.653, 8.899, 5.92], [4.717, 10.113, 6.485], [10.487, 3.394, 6.427], [3.013, 1.369, 12.848], [3.535, 6.824, 12.032], [4.099, 6.058, 10.733], [4.816, 6.011, 23.876], [3.684, 5.986, 19.538], [3.639, 9.599, 16.094], [6.255, 9.514, 22.349], [0.123, 2.461, 18.366], [2.146, 0.251, 15.276], [6.893, 1.895, 16.412], [7.937, 0.754, 19.836], [2.737, 7.734, 19.655], [3.622, 8.525, 17.84], [1.327, 2.463, 20.157], [6.62, 6.021, 20.221], [2.374, 6.013, 23.824], [1.004, 2.513, 22.344], [10.066, 9.513, 23.875], [5.14, 0.764, 22.058], [6.58, 9.471, 20.305], [5.301, 2.393, 18.424], [4.027, 0.679, 18.021], [10.389, 7.763, 22.061], [5.293, 9.516, 18.634], [5.141, 7.762, 22.062], [8.282, 10.308, 15.556], [10.39, 4.264, 22.06], [0.019, 9.456, 18.64], [2.374, 2.514, 23.817], [1.148, 7.744, 18.291], [8.92, 4.262, 23.453], [6.257, 2.513, 22.354], [7.744, 4.401, 19.73], [10.066, 6.012, 23.875], [7.834, 7.734, 19.79], [1.31, 9.506, 20.198], [5.14, 4.262, 22.061], [2.416, 0.761, 21.862], [3.745, 3.598, 17.629], [1.005, 6.014, 22.349], [2.374, 9.517, 23.822], [3.668, 4.261, 23.45], [7.625, 2.516, 23.831], [7.668, 4.258, 21.869], [4.457, 0.855, 15.035], [2.667, 4.301, 19.661], [10.486, 6.071, 18.546], [7.668, 0.768, 21.869], [6.545, 2.618, 20.171], [7.667, 7.763, 21.868], [4.815, 9.512, 23.873], [3.668, 0.761, 23.447], [2.794, 5.579, 15.932], [6.254, 6.012, 22.351], [9.03, 2.598, 19.571], [3.669, 7.761, 23.451], [7.625, 9.516, 23.822], [3.862, 9.506, 20.116], [2.418, 4.264, 21.863], [6.967, 6.416, 16.229], [8.919, 7.762, 23.452], [10.068, 2.512, 23.873], [10.389, 0.762, 22.057], [0.476, 9.381, 13.142], [5.76, 9.434, 16.227], [4.815, 2.51, 23.876], [9.125, 6.069, 19.979], [6.466, 0.693, 18.54], [2.695, 0.749, 19.733], [7.625, 6.014, 23.824], [6.532, 4.09, 18.018], [9.179, 7.875, 17.878], [2.417, 7.762, 21.867], [1.005, 9.513, 22.348], [8.92, 0.762, 23.452], [6.543, 3.757, 14.177], [5.284, 2.531, 11.397], [6.673, 8.098, 18.217], [3.328, 8.039, 15.028], [8.512, 1.258, 16.542], [1.183, 0.679, 18.279], [3.628, 4.061, 15.942], [3.868, 2.533, 19.875], [3.6, 2.113, 11.361], [1.252, 5.987, 20.19], [6.422, 0.467, 14.721], [9.843, 2.357, 16.509], [9.13, 8.959, 11.648], [1.053, 4.291, 18.267], [9.104, 9.463, 20.05], [9.087, 0.446, 18.066], [4.455, 8.073, 12.418], [8.887, 4.871, 17.796], [7.708, 8.212, 16.309], [5.276, 4.16, 15.344], [7.488, 4.834, 16.68], [8.952, 7.829, 14.735], [10.309, 7.772, 13.638], [7.951, 4.157, 15.146]]}, "structure_after_r2SCAN": {"cell_angstrom": [10.5, 10.5, 29.0], "elements": "Si O O O O O O O O O Si O Si O O Si Si Si O O O O Si O O O O O Si O O Si O O O Si Si O O O O O O O O Si O Si O O Si Si Si O Si Si Si Si O O Si O O Si O O O Si O O Si O O O Hf Hf Hf O O Hf Hf O O O O Hf O O O Hf O O Hf O O O Hf O O Hf Hf Hf O Hf O O O O Hf O Hf O O O Hf Hf O O O O Hf O Hf O Hf O O O O Hf O O O O O O O Hf O O O O Hf Hf Ge O O O Ge O Ge O Ge O Zr O O O O O O O Zr O Ge O Ge O", "tags": "101111111000101100001001001001001111110001001000101111111000110011000111211211111111222211121212121221211221222221112122212122121222112111211222111111111111111111111111", "positions_angstrom": [[6.554, 3.772, 11.266], [1.604, 3.578, 8.534], [9.598, 1.032, 12.008], [9.097, 1.572, 9.473], [6.551, 4.785, 12.558], [8.087, 9.611, 9.565], [6.41, 9.958, 13.104], [6.177, 4.602, 9.918], [5.353, 9.997, 10.654], [5.848, 6.997, 8.897], [1.526, 3.075, 7.001], [8.261, 9.441, 5.27], [9.336, 2.227, 10.911], [1.726, 1.472, 6.936], [1.045, 5.388, 10.26], [0.886, 6.788, 10.977], [8.939, 3.014, 5.916], [4.393, 4.19, 6.943], [9.164, 0.213, 7.393], [5.529, 4.785, 5.884], [3.482, 1.155, 10.01], [5.599, 0.946, 6.098], [9.341, 0.075, 5.775], [10.364, 6.736, 12.246], [7.541, 5.536, 7.454], [2.897, 3.779, 6.337], [1.417, 7.164, 14.603], [0.413, 10.182, 5.513], [8.28, 0.438, 8.713], [2.209, 7.345, 11.699], [4.138, 5.215, 8.176], [7.196, 8.347, 5.902], [2.767, 3.585, 10.955], [6.898, 8.024, 11.397], [0.703, 10.284, 10.352], [10.363, 10.112, 11.752], [1.426, 9.177, 9.373], [7.114, 2.366, 13.614], [1.435, 9.415, 7.753], [3.192, 10.084, 5.865], [8.231, 4.339, 5.213], [0.205, 3.045, 10.815], [5.116, 2.912, 7.639], [6.744, 0.899, 8.428], [8.418, 7.005, 9.647], [7.1, 5.345, 5.894], [7.702, 2.66, 6.94], [7.386, 6.855, 8.398], [2.973, 9.088, 9.845], [7.171, 6.848, 5.214], [1.406, 3.844, 10.111], [5.057, 5.687, 9.44], [3.386, 1.531, 14.521], [8.051, 3.161, 11.172], [4.122, 10.207, 9.647], [8.214, 8.357, 10.55], [5.802, 9.081, 11.912], [1.708, 10.411, 6.497], [7.702, 8.119, 7.431], [9.097, 1.572, 5.124], [2.99, 6.809, 14.721], [3.608, 6.055, 13.406], [4.488, 10.1, 8.094], [6.295, 1.896, 7.237], [0.633, 7.812, 9.729], [3.092, 3.027, 15.103], [5.653, 8.899, 5.92], [4.717, 10.113, 6.485], [10.487, 3.394, 6.427], [3.234, 1.529, 12.898], [3.706, 6.893, 12.014], [4.216, 6.058, 10.748], [5.577, 6.293, 23.74], [4.384, 6.252, 19.414], [4.22, 9.746, 16.022], [7.016, 9.796, 22.214], [0.796, 2.751, 18.175], [2.635, 0.339, 15.313], [7.423, 2.118, 16.295], [8.633, 1.021, 19.695], [3.41, 7.983, 19.54], [4.282, 8.767, 17.776], [2.033, 2.75, 20.003], [7.35, 6.296, 20.081], [3.135, 6.295, 23.689], [1.766, 2.795, 22.208], [10.828, 9.795, 23.74], [5.901, 1.046, 21.922], [7.316, 9.759, 20.178], [5.972, 2.662, 18.312], [4.666, 0.942, 17.923], [11.15, 8.045, 21.926], [5.946, 9.809, 18.566], [5.902, 8.044, 21.927], [8.788, 10.574, 15.348], [11.151, 4.546, 21.924], [0.69, 9.73, 18.493], [3.135, 2.796, 23.682], [1.807, 8.024, 18.152], [9.682, 4.544, 23.317], [7.019, 2.795, 22.218], [8.442, 4.673, 19.588], [10.828, 6.295, 23.74], [8.549, 8.008, 19.656], [2.018, 9.789, 20.046], [5.901, 4.544, 21.926], [3.177, 1.043, 21.726], [4.318, 3.85, 17.591], [1.767, 6.296, 22.214], [3.136, 9.799, 23.687], [4.429, 4.543, 23.314], [8.386, 2.798, 23.696], [8.429, 4.541, 21.733], [4.911, 1.076, 14.966], [3.363, 4.566, 19.523], [11.162, 6.348, 18.381], [8.429, 1.05, 21.733], [7.272, 2.903, 20.045], [8.428, 8.045, 21.732], [5.576, 9.794, 23.738], [4.429, 1.043, 23.312], [3.142, 5.736, 15.937], [7.016, 6.294, 22.216], [9.736, 2.852, 19.393], [4.43, 8.043, 23.316], [8.386, 9.798, 23.687], [4.561, 9.783, 20.034], [3.179, 4.547, 21.728], [7.449, 6.678, 16.199], [9.681, 8.044, 23.316], [10.83, 2.794, 23.737], [11.15, 1.044, 21.922], [0.688, 9.494, 13.014], [6.331, 9.676, 16.126], [5.577, 2.792, 23.74], [9.844, 6.323, 19.838], [7.11, 0.976, 18.457], [3.363, 1.035, 19.603], [8.386, 6.296, 23.689], [7.183, 4.339, 17.897], [9.806, 8.14, 17.772], [3.179, 8.045, 21.732], [1.766, 9.795, 22.212], [9.682, 1.044, 23.317], [6.905, 4.009, 14.089], [5.42, 2.623, 11.45], [7.293, 8.368, 18.152], [3.819, 8.145, 15.041], [9.06, 1.49, 16.382], [1.811, 0.967, 18.15], [4.042, 4.253, 15.91], [4.585, 2.795, 19.798], [3.741, 2.213, 11.365], [1.96, 6.278, 20.039], [6.888, 0.687, 14.58], [10.377, 2.614, 16.373], [9.271, 8.92, 11.612], [1.697, 4.564, 18.132], [9.833, 9.75, 19.937], [9.661, 0.628, 17.871], [4.534, 8.217, 12.356], [9.52, 5.179, 17.612], [8.217, 8.47, 16.254], [5.653, 4.382, 15.26], [8.085, 5.122, 16.55], [9.338, 7.986, 14.677], [10.668, 7.874, 13.589], [8.361, 4.456, 14.962]]}, "run_times": ["melt and quench of 2 cells with the learned potential PET-MAD, 64 runs (168 atoms): 2,061 to 5,232 s each on 4 vCPUs (AMD EPYC, Intel Xeon).", "r²SCAN relaxation, 128 runs (168 atoms): 105 to 713 s each on 16 vCPUs (AMD EPYC, Intel Xeon).", "HSE06 single point, 3 runs (168 atoms): 410 to 518 s each on 16 vCPUs (AMD EPYC)."]}